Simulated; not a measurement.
{"formula": "Zr3PSe3", "space_group": "P2_1/m", "property": "electric field gradients and quadrupole couplings", "method": {"name": "r²SCAN", "program": "dft", "known_error": "In our tests on 74 crystals, 83 quadrupole couplings of various elements lay typically 10% from the measured ones, and within 25% four times in five, though small ones can be far off."}, "notes": ["The gradients are for atoms at rest. Vzz is the tensor's principal value of largest size. A coupling is the size of eQVzz/h, for the isotope's tabulated quadrupole moment Q (Stone, IAEA, INDC(NDS)-0833, 2021). A site's number counts its element's sites in the structure's order."], "caution": "Some of these results are doubtful; see the notes after them.", "structure": {"cell": {"a": 7.681, "b": 3.811, "c": 10.665, "beta": 90.27}, "sites": [["Zr", "2e", 0.1044, 0.25, 0.1204], ["Zr", "2e", 0.1208, 0.25, 0.6362], ["Zr", "2e", 0.6594, 0.25, 0.1282], ["P", "2e", 0.1201, 0.25, 0.8768], ["Se", "2e", 0.137, 0.25, 0.3769], ["Se", "2e", 0.6186, 0.25, 0.87], ["Se", "2e", 0.6336, 0.25, 0.3765]], "relaxed_in": "r²SCAN", "starting_structure": "a calculated one from the Alexandria database"}, "values": {"sites": {"Zr1": {"Vzz_1e21_V_per_m2": -1.57, "asymmetry": 0.08, "Vzz_axis": "along its bonds to P and Se", "isotope": "91Zr", "quadrupole_coupling_size_MHz": 6.68, "highest_NQR_line_MHz": 2.0}, "Zr2": {"Vzz_1e21_V_per_m2": 2.16, "asymmetry": 0.53, "Vzz_axis": "at 13° to its shortest bond (to P)", "isotope": "91Zr", "quadrupole_coupling_size_MHz": 9.18, "highest_NQR_line_MHz": 2.62}, "Zr3": {"Vzz_1e21_V_per_m2": -4.09, "asymmetry": 0.0, "Vzz_axis": "towards a neighbouring Se", "isotope": "91Zr", "quadrupole_coupling_size_MHz": 17.4, "highest_NQR_line_MHz": 5.22}, "P": {"Vzz_1e21_V_per_m2": 0.54, "asymmetry": 0.55}, "Se1": {"Vzz_1e21_V_per_m2": 5.75, "asymmetry": 0.16}, "Se2": {"Vzz_1e21_V_per_m2": -8.51, "asymmetry": 0.36}, "Se3": {"Vzz_1e21_V_per_m2": -1.67, "asymmetry": 0.75}}}, "ground_state": {"method": "r²SCAN", "program": "dft", "energy_above_hull_meV_per_atom": 37, "magnetic_order": "none"}, "notes_on_the_results": {"notes": ["At P, Se1, Se2 and Se3, a coarser mesh of k-points may change the gradient by up to a quarter, or by 0.04 × 10²¹ V/m² where it is small.", "The remaining notes are on the crystal's structure and ground state.", "The crystal lies 37 meV per atom above another structure of this formula, one built by analogy with a form of Hf₃PSe₃, in space group I4_132."]}, "run_times": {"this_property": ["r²SCAN single point with electric field gradients, 2 runs (14 atoms): 16 s (280 k-points) and 27 s (588 k-points) on 16 vCPUs (AMD EPYC)."]}}